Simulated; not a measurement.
{"formula": "Ba2Au2Ge", "space_group": "C2/m", "property": "orbital make-up of the electronic states", "method": {"name": "r²SCAN, with Löwdin's projections of the states", "program": "our DFT code", "known_error": "In our tests on 61 crystals, our DFT code and VASP agreed within 0.05 eV on a centre and 1 point on a share nine times in ten, but another choice of orbitals often changes a share by 10 to 60% of itself, and typically moves a centre by 0.1 eV, or by 0.3 for an early metal's d and 0.7 for a metal's p."}, "notes": ["Our DFT code projects the states on free atoms' orbitals, made orthogonal by Löwdin's method, and our own script averages over energy, so counts and shares are approximate.", "A shell's centre is the mean energy of the middle 80% of its filled states, over all its element's atoms, and its marks are the means around their 10% and 90% points. Its count includes its share of the bonds, so a formally empty shell has one too.", "Energies are from the Fermi level, and states are counted down to −12 eV, or −17 for Ba 5p, Ge 4s and Ge 4p. A shell may have gaps between its marks, so its centre is a mean and needn't be a level. Weight in a distant band can pull a mark far out, and the centre too.", "Densities of states are of both spins, and are converged to about 5%, except beside narrow peaks and in dips. Those at the Fermi level are averaged over about 0.1 eV, so beside a steep edge they take in its tail.", "The rest of the states lies in shells that aren't named, such as most elements' outer s, or in no orbital, as between the atoms. Most metals' empty p shells aren't projected on, so their neighbours' counts and shares take in part of that weight.", "The empty d shell of Ba is projected on for the shares, and not for the counts.", "The d shell of Ba is wide enough to take in part of the neighbours' states, so its weight at the Fermi level can be too high.", "These states are calculated without spin–orbit coupling, which would split Au 5d and Ba 5p."], "structure": {"cell": {"a": 12.234, "b": 4.536, "c": 12.269, "beta": 115.02}, "sites": [["Ba", "4i", 0.0941, 0, 0.3978], ["Ba", "4i", 0.2998, 0, 0.8659], ["Au", "4i", 0.0335, 0, 0.903], ["Au", "4i", 0.3722, 0, 0.3729], ["Ge", "4i", 0.4375, 0, 0.1793]], "relaxed_in": "r²SCAN", "starting_structure": "a calculated one from the Alexandria database"}, "values": {"filled_shells": {"Ba 5p": {"electrons_per_atom": 6.0, "centre_eV": -13.9, "lower_mark_eV": -14.3, "upper_mark_eV": -13.6}, "Au 5d": {"electrons_per_atom": 9.8, "centre_eV": -4.47, "lower_mark_eV": -5.2, "upper_mark_eV": -3.8}, "Ge 4s": {"electrons_per_atom": 1.7, "centre_eV": -7.97, "lower_mark_eV": -9.1, "upper_mark_eV": -2.7}, "Ge 4p": {"electrons_per_atom": 3.7, "centre_eV": -1.91, "lower_mark_eV": -5.4, "upper_mark_eV": -0.3}}, "states_at_the_fermi_level_per_eV_per_atom": 0.37, "mean_states_per_eV_per_atom_in_ranges_from_the_fermi_level": {"−1.5 to 0 eV": 0.55, "−0.3 to 0 eV": 0.56, "0 to 0.3 eV": 0.4, "0 to 1.5 eV": 0.61}, "shares_at_the_fermi_level_percent": {"Ge 4p": 40, "Ba 5d": 34, "Au 5d": 7, "Ge 4s": 1, "the rest": 19}, "states_at_the_fermi_level_per_eV_per_atom_of_its_element": {"Ba 5d": 0.31, "Au 5d": 0.066, "Ge 4s": 0.009, "Ge 4p": 0.75}}, "ground_state": {"method": "r²SCAN", "program": "our DFT code", "energy_above_hull_meV_per_atom": 46, "magnetic_order": "none"}, "notes_on_the_results": {"notes": ["Within 1.5 eV of the Fermi level the density of states, per eV and atom and averaged over about 0.1 eV, is highest (0.99) at −0.60 eV. It stays above half of that from −1.03 to −0.43 eV. Within 1.5 eV of the Fermi level it is lowest (0.18) at the lower end of that range."]}, "run_times": {"this_property": ["Our DFT code, r²SCAN single point with density of states, 2 runs (10 atoms, 9×9×9 k-mesh, 16×16×16 k-mesh for the density of states): 3.0 to 3.2 min each on 16 vCPUs (AMD EPYC).", "Of these, the runs added for the analysis of the shells (methods run: r²SCAN) used 51 vCPU-minutes.", "Of these, the runs added for the analysis of the Fermi level (methods run: r²SCAN) used 48 vCPU-minutes.", "A calculation may also rest on runs that weren't added for it."]}}